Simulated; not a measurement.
{"formula": "Y4MgS2", "space_group": "Cmcm", "property": "magnetic ground state among collinear orders", "method": {"name": "r²SCAN+rVV10", "program": "dft", "known_error": "On metals with no moment on V to Ni or in an f shell in our tests, it told rightly whether a magnet has a net moment or is an antiferromagnet in 4 of 7, gave moments to 7 of 18 that have no magnetic order, and made weak magnets' moments several times too large. Its competing phases and elements may have used one too. Put on one zero, their energies agreed within 0.13 meV per atom in nine of ten, but about one magnetic run in fifty ended in another state."}, "notes": ["The moments are spins alone, and a site's is that within a sphere whose radius is about 0.4 of its atom's shortest bond.", "A label such as Y2 counts that element's sites, in the structure's order.", "The polarisation is averaged over about 0.1 eV."], "caution": "Some of these results are doubtful; see the notes after them.", "values": {"magnetic_order": "ferromagnetic", "kind_of_order_is_decided_in_this_method": false, "net_moment_μB_per_formula_unit": 0.5, "magnetisation_T": 0.033, "site_moments_μB": {"Y2": 0.05, "Y3": 0.05}, "spin_polarisation_at_fermi_level_percent": 1, "list_of_orders": [{"order": "parallel spins", "energy_meV_per_magnetic_atom": 0}, {"order": "no moments", "energy_meV_per_magnetic_atom": 1.0}]}, "structure": {"cell": {"a": 3.966, "b": 13.107, "c": 13.642}, "sites": [["Y", "4a", 0, 0, 0], ["Y", "4c", 0, 0.4237, 0.25], ["Y", "8f", 0, 0.2639, 0.6143], ["Mg", "4c", 0, 0.1073, 0.25], ["S", "8f", 0, 0.3661, 0.0576]], "relaxed_in": "r²SCAN+rVV10", "starting_structure": "a calculated one from the Alexandria database"}, "ground_state": {"method": "r²SCAN+rVV10", "program": "dft", "energy_above_hull_meV_per_atom": 22}, "notes_on_the_results": {"notes": ["By their coarse meshes of k-points, the list's energies can be several meV off.", "The magnetic order is undecided, since the lowest states are too close to rank with confidence. One of them has no moments, and the values are for another. The pairs that S bridges at over 140° are Y–S–Y at 5.39 Å (166°). DFT often gives a metal weak moments that the real one lacks, so this one's may not be real.", "No state is clearly lower than this one, of those found from seven collinear starts. The list's distances and energies, per magnetic atom, are from rougher runs with fewer k-points, on the structure relaxed from parallel spins. With the two compared states relaxed and with the full k-points, the best other state lies 0.9 meV per magnetic atom higher. Most of the moment lies outside the spheres of the atoms that count as magnetic, so these energies aren't couplings between those atoms' spins. One rougher run, whose opposed spins are slight within the atomic spheres, ended 1.9 meV per magnetic atom below parallel spins, and isn't counted among the other states. The atoms that count as magnetic here are 3/4 of the Y."]}}